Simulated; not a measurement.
{"formula": "C11H13CuNO6", "space_group": "P2_1", "property": "electric field gradients and quadrupole couplings", "method": {"name": "r²SCAN+rVV10", "program": "dft", "known_error": "In our tests on 74 crystals, none a known magnet or with a U, 83 quadrupole couplings lay typically 10% from the measured ones, but small ones can be far off, and in four salts with nearly degenerate d orbitals Fe's Mössbauer splittings were mostly 1.6 to 3 times too large."}, "notes": ["The gradients are for atoms at rest. Vzz is the tensor's principal value of largest size. A coupling is the size of eQVzz/h, for the isotope's tabulated quadrupole moment Q (Stone, IAEA, INDC(NDS)-0833, 2021). A site's number counts its element's sites in the structure's order.", "The gradients are those of the magnetic state, whose order, uneven filling of the orbitals or slight distortion can give a site a gradient or an asymmetry that the structure's symmetry forbids. Where it makes a site's atoms differ, the largest is given. An NQR line leaves out the hyperfine field of that order, which would split it.", "Our tests had no ²H, and no ¹⁴N in a molecule. Where water or a CH₃, NH₃ or NH₄ group turns, a measured coupling is an average, and can be far smaller.", "The remaining notes are on the crystal's structure and ground state.", "r²SCAN binds monovalent Cu in oxides too weakly against divalent Cu and the metal, by about 0.1 eV for each Cu atom in our test against measurement. So it makes Cu₂O unstable against CuO and Cu, though the real one is stable.", "Without a U, the gap in r²SCAN+rVV10 of a compound with moments on an open d shell can be several times too narrow.", "r²SCAN+rVV10 can choose the wrong magnetic order, or give one to a crystal that really has none."], "caution": "Some of these results are doubtful; see the notes after them.", "values": {"sites": {"N": {"Vzz_1e21_V_per_m2": -6.04, "asymmetry": 0.62, "isotope": "14N", "quadrupole_coupling_size_MHz": 2.98, "highest_NQR_line_MHz": 2.7}, "H1": {"Vzz_1e21_V_per_m2": 2.62, "asymmetry": 0.06, "isotope": "2H", "quadrupole_coupling_size_MHz": 0.181, "highest_NQR_line_MHz": 0.138}, "H2": {"Vzz_1e21_V_per_m2": 2.75, "asymmetry": 0.04, "isotope": "2H", "quadrupole_coupling_size_MHz": 0.19, "highest_NQR_line_MHz": 0.144}, "H3": {"Vzz_1e21_V_per_m2": 3.19, "asymmetry": 0.16, "isotope": "2H", "quadrupole_coupling_size_MHz": 0.221, "highest_NQR_line_MHz": 0.174}, "H4": {"Vzz_1e21_V_per_m2": 2.83, "asymmetry": 0.07, "isotope": "2H", "quadrupole_coupling_size_MHz": 0.196, "highest_NQR_line_MHz": 0.15}, "H5": {"Vzz_1e21_V_per_m2": 2.67, "asymmetry": 0.02, "isotope": "2H", "quadrupole_coupling_size_MHz": 0.185, "highest_NQR_line_MHz": 0.139}, "H6": {"Vzz_1e21_V_per_m2": 2.63, "asymmetry": 0.05, "isotope": "2H", "quadrupole_coupling_size_MHz": 0.182, "highest_NQR_line_MHz": 0.139}, "H7": {"Vzz_1e21_V_per_m2": 2.67, "asymmetry": 0.06, "isotope": "2H", "quadrupole_coupling_size_MHz": 0.185, "highest_NQR_line_MHz": 0.142}, "H8": {"Vzz_1e21_V_per_m2": 2.66, "asymmetry": 0.14, "isotope": "2H", "quadrupole_coupling_size_MHz": 0.184, "highest_NQR_line_MHz": 0.144}, "H9": {"Vzz_1e21_V_per_m2": 2.82, "asymmetry": 0.08, "isotope": "2H", "quadrupole_coupling_size_MHz": 0.195, "highest_NQR_line_MHz": 0.15}, "H10": {"Vzz_1e21_V_per_m2": 2.8, "asymmetry": 0.07, "isotope": "2H", "quadrupole_coupling_size_MHz": 0.193, "highest_NQR_line_MHz": 0.149}, "H11": {"Vzz_1e21_V_per_m2": 2.89, "asymmetry": 0.06, "isotope": "2H", "quadrupole_coupling_size_MHz": 0.2, "highest_NQR_line_MHz": 0.153}, "H12": {"Vzz_1e21_V_per_m2": 4.0, "asymmetry": 0.11, "isotope": "2H", "quadrupole_coupling_size_MHz": 0.276, "highest_NQR_line_MHz": 0.214}, "H13": {"Vzz_1e21_V_per_m2": 2.98, "asymmetry": 0.17, "isotope": "2H", "quadrupole_coupling_size_MHz": 0.206, "highest_NQR_line_MHz": 0.163}, "Cu": {"Vzz_1e21_V_per_m2": -12.7, "asymmetry": 0.18, "Vzz_axis": "at 82° to its shortest bond (to O)", "isotope": "63Cu", "quadrupole_coupling_size_MHz": 67.4, "highest_NQR_line_MHz": 33.9}, "C1": {"Vzz_1e21_V_per_m2": 2.24, "asymmetry": 0.39}, "C2": {"Vzz_1e21_V_per_m2": 1.71, "asymmetry": 0.61}, "C3": {"Vzz_1e21_V_per_m2": 3.87, "asymmetry": 0.46}, "C4": {"Vzz_1e21_V_per_m2": -1.22, "asymmetry": 0.84}, "C5": {"Vzz_1e21_V_per_m2": -3.54, "asymmetry": 0.02}, "C6": {"Vzz_1e21_V_per_m2": 2.86, "asymmetry": 0.29}, "C7": {"Vzz_1e21_V_per_m2": 2.91, "asymmetry": 0.45}, "C8": {"Vzz_1e21_V_per_m2": 3.85, "asymmetry": 0.51}, "C9": {"Vzz_1e21_V_per_m2": 2.02, "asymmetry": 0.29}, "C10": {"Vzz_1e21_V_per_m2": 2.46, "asymmetry": 0.04}, "C11": {"Vzz_1e21_V_per_m2": 3.01, "asymmetry": 0.17}, "O1": {"Vzz_1e21_V_per_m2": 10.4, "asymmetry": 0.89, "isotope": "17O", "quadrupole_coupling_size_MHz": 6.41, "highest_NQR_line_MHz": 1.73}, "O2": {"Vzz_1e21_V_per_m2": 14.4, "asymmetry": 0.69, "isotope": "17O", "quadrupole_coupling_size_MHz": 8.9, "highest_NQR_line_MHz": 2.48}, "O3": {"Vzz_1e21_V_per_m2": -14.2, "asymmetry": 0.3, "isotope": "17O", "quadrupole_coupling_size_MHz": 8.78, "highest_NQR_line_MHz": 2.59}, "O4": {"Vzz_1e21_V_per_m2": 10.0, "asymmetry": 0.57, "isotope": "17O", "quadrupole_coupling_size_MHz": 6.19, "highest_NQR_line_MHz": 1.76}, "O5": {"Vzz_1e21_V_per_m2": -12.8, "asymmetry": 0.33, "isotope": "17O", "quadrupole_coupling_size_MHz": 7.94, "highest_NQR_line_MHz": 2.33}, "O6": {"Vzz_1e21_V_per_m2": -14.3, "asymmetry": 0.61, "isotope": "17O", "quadrupole_coupling_size_MHz": 8.85, "highest_NQR_line_MHz": 2.5}}}, "structure": {"cell": {"a": 5.82, "b": 8.686, "c": 11.716, "beta": 93.78}, "sites": [["N", "2a", 0.1979, 0.0026, 0.259], ["H", "2a", -0.0054, 0.3767, 0.8695], ["H", "2a", 0.0069, 0.1378, 0.7734], ["H", "2a", 0.0049, 0.421, 0.3711], ["H", "2a", 0.0771, 0.6119, 0.0172], ["H", "2a", 0.2818, 0.7041, 0.2483], ["H", "2a", 0.2727, 0.0728, 0.0933], ["H", "2a", 0.3554, 0.2014, 0.2057], ["H", "2a", 0.3574, 0.9503, 0.2665], ["H", "2a", 0.325, 0.9896, 0.7332], ["H", "2a", 0.4337, 0.7679, 0.0604], ["H", "2a", 0.4473, 0.4571, 0.0813], ["H", "2a", 0.4993, 0.2208, 0.4876], ["H", "2a", 0.4312, 0.5771, 0.5806], ["Cu", "2a", 0.118, 0.0729, 0.4122], ["C", "2a", 0.0275, 0.8836, 0.2238], ["C", "2a", -0.0003, 0.7146, 0.8536], ["C", "2a", 0.0912, 0.7128, 0.398], ["C", "2a", 0.1038, 0.7241, 0.2692], ["C", "2a", 0.0712, 0.8221, 0.7739], ["C", "2a", 0.1332, 0.6955, 0.9557], ["C", "2a", 0.2178, 0.1255, 0.1719], ["C", "2a", 0.2045, 0.4222, 0.7301], ["C", "2a", 0.2711, 0.9086, 0.7968], ["C", "2a", 0.3315, 0.7822, 0.9803], ["C", "2a", 0.398, 0.8892, 0.9005], ["O", "2a", 0.0336, 0.1028, 0.5672], ["O", "2a", 0.0627, 0.3369, 0.3244], ["O", "2a", 0.193, 0.8091, 0.4615], ["O", "2a", 0.198, 0.5151, 0.6441], ["O", "2a", 0.3806, 0.3592, 0.7715], ["O", "2a", 0.4434, 0.1202, 0.4629]], "relaxed_in": "r²SCAN+rVV10", "starting_structure": "a measured one from the Crystallography Open Database"}, "ground_state": {"method": "r²SCAN+rVV10", "program": "dft", "energy_above_hull_meV_per_atom": 179, "magnetic_order": "ferromagnetic", "kind_of_order_is_decided_in_this_method": false}, "notes_on_the_results": {"notes": ["By Löwdin's projections, Cu's d orbitals hold 9.30 electrons, and dxy + dx²−y² − (dxz + dyz)/2 − dz² is −0.61, with z along the axis of Vzz. These counts move charge from anions to cations, so they compare only between sites with like neighbours, and to about 0.03 electron. A positive imbalance makes Vzz more positive, but uneven p orbitals, which aren't counted, often outweigh it.", "Where the asymmetry is near 1, Vzz's sign and axis say little.", "The remaining notes are on the crystal's structure and ground state.", "The magnetic order is undecided, since the lowest states are too close to rank with confidence.", "The gap depends on the order: in r²SCAN+rVV10 and on the same k-points, another state, with opposed spins and no net moment, has a gap that is 0.08 eV wider."]}, "run_times": {"this_property": ["r²SCAN+rVV10 single point with electric field gradients (64 atoms, 72 k-points, spin-polarised): 1.8 min on 16 vCPUs (AMD EPYC).", "r²SCAN+rVV10 single point (64 atoms, 72 k-points, spin-polarised): 2.4 min on 16 vCPUs (AMD EPYC).", "Together these used 67 vCPU-minutes."]}}